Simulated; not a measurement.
{"formula": "BaF2", "space_group": "Fm-3m", "property": "relaxed structure and ground state", "method": {"name": "B3LYP", "program": "dft", "in_general": "The crystal is relaxed with density functional theory in a plane-wave PAW code, using B3LYP, a hybrid functional that was fitted to molecules, with a fifth of exact exchange, with spin. DFT starts from a learned potential's guess (PET-MAD or PET-OMat) where that lies near the starting structure, and from the starting structure too where the guess goes far. A few collinear magnetic orders are tried wherever a moment survives, and the relaxation keeps the starting symmetry unless such an order lowers it. All this is at 0 K, for perfectly ordered crystals, without zero-point energy, spin–orbit coupling, a Hubbard U or long-range dispersion forces. Here r²SCAN relaxes each crystal first and searches its magnetic orders. B3LYP then relaxes it again on a coarser k-mesh, and its energy is corrected to the usual mesh by the change that r²SCAN shows between the two. In HSE06, where we tested it, that leaves an error of about 2 meV per atom in an insulator, and up to 20 in a metal. Where both functionals give a crystal no moments and a gap of over 0.15 eV, and r²SCAN shows that the coarser mesh displaces its structure, that is corrected in the same way."}, "structure": {"cell": {"a": 6.265}, "sites": [["Ba", "4a", 0, 0, 0], ["F", "8c", 0.25, 0.25, 0.25]], "relaxed_in": "B3LYP", "starting_structure": "a measured one from the Crystallography Open Database", "before_relaxation": {"space_group": "Fm-3m", "cell": {"a": 6.2}, "sites": [["Ba", "4a", 0, 0, 0], ["F", "8c", 0.25, 0.25, 0.25]]}}, "values": {"volume_Å3_per_atom": 20.5, "density_g_per_cm3": 4.73, "formation_energy_eV_per_atom": -4.21, "band_gap_eV": 8.85, "least_direct_gap_eV": 8.94, "magnetic_order": "none"}, "measured": ["Measured at an unlisted temperature: a = 6.200 Å (Wyckoff, Crystal Structures, volume 1, 1963; COD 9009004). The relaxed volume is 3.2% larger."], "notes_on_the_results": {"notes": ["Relaxed BaF₂: space group Fm-3m, 3 atoms in the primitive cell, 20.50 Å³ per atom, 4.73 g/cm³", "Neighbours: Ba has 8 F at 2.71 Å [BaF₈ cube]. F has 4 Ba at 2.71 Å.", "Formation energy: −4.210 eV per atom, from bcc Ba (space group Im-3m) and F₂ molecules.", "Magnetism: no moments.", "r²SCAN had relaxed the crystal to 19.81 Å³ per atom.", "Band gap (B3LYP): 8.85 eV, indirect, from a point near k = (0.46, 0.46, 0) to Γ. The least direct gap is 8.94 eV, at Γ. On this structure r²SCAN's gap is 7.27 eV, and its least direct gap is 7.35 eV. Here k is in the reciprocal axes of the conventional cell."]}, "run_times": {"this_calculation": ["r²SCAN single point, 4 runs (3 atoms): from 1 s (9×9×9 k-mesh) to 3 s (6×6×6 k-mesh, spin-polarised) on 4 vCPUs, summing to 7 s.", "r²SCAN relaxation (3 atoms, 6×6×6 k-mesh, 4 steps): 3 s on 4 vCPUs (Intel Xeon).", "B3LYP relaxation (3 atoms, 4×4×4 k-mesh, 4 steps): 15 s on 16 vCPUs (Intel Xeon).", "r²SCAN single point with band energies, 2 runs (3 atoms, 5×5×5 k-mesh): 1 s (bands at 11 k-points) and 2 s (bands at 46 k-points) on 4 vCPUs.", "B3LYP single point with band energies (3 atoms, 5×5×5 k-mesh, bands at 2 k-points): 4 s on 16 vCPUs (Intel Xeon).", "Together these used 5.9 vCPU-minutes."]}}